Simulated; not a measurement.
{"formula": "Zr2NiGe", "space_group": "P2_1/m", "property": "optical response and colour of a metal", "method": {"name": "r²SCAN", "program": "dft", "known_error": "In our tests on 21 metals, its reflectance near 633 nm missed the measured one by 4 percentage points in the median, but by 19 to 28 in copper, TiN and AuAl₂, and in an earlier test by 38 in VN."}, "notes": ["The spectrum is that of independent particles, without local fields or spin–orbit coupling. The free electrons' damping isn't calculated, but taken as 0.1 eV. The transitions between bands are smeared by 0.1 eV, and their lifetimes, which would smooth peaks and dips, are left out.", "A reflectance is a flat surface's at normal incidence, and the colour is that of its mirror reflection in daylight. They and ε are means over polarisations. The film is free-standing and has that mean ε, and the sunlight is AM1.5G. The sphere is far smaller than the wavelength, and a value for a range is a mean over photon energy.", "The lowest plasmon is taken as the first energy at which ε₁ rises through zero with an ε₂ under 2, or under 5 if that zero is sharp. The strongest peak of energy loss can lie far higher. Over 8 eV ε₁ often grazes zero, so the plasmon can be many eV wide, and another zero could have counted. Its energy hasn't been tested against measurement."], "structure": {"cell": {"a": 5.407, "b": 3.747, "c": 7.577, "beta": 110.99}, "sites": [["Zr", "2e", 0.2095, 0.25, 0.4393], ["Zr", "2e", 0.2169, 0.25, 0.9152], ["Ni", "2e", 0.6533, 0.25, 0.2956], ["Ge", "2e", 0.6584, 0.25, 0.7918]], "relaxed_in": "r²SCAN", "starting_structure": "a calculated one from the Alexandria database"}, "values": {"unscreened_plasma_energy_of_free_electrons_eV": 3.29, "least_unscreened_plasma_energy_over_polarisations_eV": 2.74, "polarisation_of_plasmon_and_onset": "in the direction in which the crystal conducts best", "lowest_plasmon_eV": 17.08, "interband_onset_eV": null, "reflectance_percent": {"450 nm": 43, "550 nm": 43, "633 nm": 49, "650 nm": 49}, "permittivity_at_633_nm": {"ε1": 0.39, "ε2": 15}, "interband_ε2": {"0.5 eV": 79, "0.75 eV": 39, "1 eV": 23, "1.25 eV": 22, "1.5 eV": 21, "2 eV": 15, "3 eV": 12, "5 eV": 11}, "colour_CIELAB": {"L*": 73, "a*": 3, "b*": 2, "C*": 4}, "sunlight_absorbed_by_an_opaque_piece_percent": 47, "daylight_through_a_10_nm_film_percent": 32, "width_of_hyperbolic_range_eV": 0.0, "absorption_of_a_small_sphere_in_water_um2_per_um3": {"400 to 700 nm": 17, "700 to 1350 nm": 6.6}, "mean_interband_ε2_from_800_to_2500_nm": 32}, "ground_state": {"method": "r²SCAN", "program": "dft", "energy_above_hull_meV_per_atom": 44, "magnetic_order": "none"}, "notes_on_the_results": {"notes": ["The free electrons' plasma energy is 3.29 eV (3.8 along b, 3.2 at 32° from a and 2.7 at 53° from c). The plasmon is given for light polarised in the direction in which the crystal conducts best. That polarisation's ε₁ first rises through zero at 1.31 eV, but with an ε₂ of 22 that is too damped to count as a plasmon. The lowest zero that is sharp, or has little loss, is the plasmon at 17.08 eV.", "For light polarised in the direction in which the crystal conducts best, the ε₂ of the transitions between bands is already over 1 at 0.3 eV, the lowest energy that is looked at, so no onset is given. A clear window, in which it stays under 1 just above the plasmon, is looked for only where the plasmon lies under 5 eV.", "At 633 nm, by axis, ε is −1.5 + 16i at 51° from c, 0.11 + 17i along b and 2.6 + 14i at 30° from a. Depending on the polarisation, the reflectance runs from 45 to 51%, a contrast of 6 points.", "The absorption of a small sphere of it in water has no strong, clear peak between 0.5 and 5 eV, but rises to 39 μm² per μm³ by 5 eV. The sphere's plasmon needs ε₁ near −3.5 and a small ε₂.", "From 1.62 eV to 2.16 eV, ε₁ is negative for one polarisation and positive for another, and that is the widest of several such stretches. But to count as hyperbolic it has to be larger in size than ε₂ in both, and no such range is 0.05 eV wide. Within that stretch it comes nearest at 2.00 eV, where ε is −1.7 + 15i at 48° from c and 2.8 + 14i at 27° from a."]}, "run_times": {"this_property": ["r²SCAN single point with independent-particle optics (8 atoms, 420 k-points, 73 empty bands): 26 min on 4 vCPUs (AMD EPYC)."]}}